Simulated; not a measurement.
{"film": "amorphous SiOCN with 11% H", "guest": "Ti", "method": "Plane-wave PAW DFT in our DFT code, at Γ, in fixed periodic cells with one added atom of the guest. Many starts were proposed by a learned potential, and r²SCAN found every structure here, with a cutoff of 330 eV, coarse grids and a held total spin. Energies are single points at those structures, with a free spin and the program's search for lower electronic states, in r²SCAN, r²SCAN+rVV10 and PBEsol at 570 eV, and in HSE06 and DD-PBE0 at 510 eV. (The cutoffs are smooth, and the program's warnings quote their upper ends, 10% higher.) Another method may prefer another site, spin or path than r²SCAN's. DD-PBE0 is PBE0 with 1/ε∞ of exact exchange, here 0.36. A full shell with a wide gap was tested for a magnetic state only in r²SCAN. There is no spin–orbit coupling, and no thermal or zero-point term. A cell's highest filled and lowest empty Kohn–Sham levels are given where they lie at the guest, shifted for its images, which can put them outside the gap.", "cells": "The film is modelled by 5 periodic cells, with no surface, which were chosen from 12 for a low energy and a wide gap. Each was built from chosen groups, with no dangling bond, by Wooten, Winer and Weaire's bond switching on our own rough springs, at a chosen 2.25 g/cm³, so its chemistry is assumed, and a deposited film has more defects. The learned potential PET-MAD-S 1.6 then relaxed each, with or without a brief anneal, and kept whichever of 40 or more local disturbances lowered it, and r²SCAN+rVV10 relaxed it to zero stress. This record uses 3 of them.", "check_against_measurements": "We found no measured energy of solution or charge level to check these against. Ten ions' bonds in silica, two silicate glasses and As₂Se₃ were a mean of 3.7% from those in X-ray absorption, and mostly too long, which missed our mark of 3%. The measured ions have compensating charges nearby, which these lack, and six are in a glass of another composition.", "known_errors": "Cells scatter by a median 0.14 eV, and in 10 trials another seed's first search moved the stablest energy by a mean of 0.15 eV (each about 6% of a typical one), and at worst by 0.65 eV. In cells four times as large, 9 energies at charge +1 moved by a mean of 0.02 eV (about 1%), 16 at +2 by 0.10 eV (2%), and 10 at higher charges by 0.25 eV (5%), and at worst by 0.53 eV. About a tenth of charged sites have a potential that is centred away from the guest, and can be further off. VASP's r²SCAN, at the same structures, differed from 21 energies of solution by a mean of 0.04 eV (1.5%). A search twice as hard found a site over 0.1 eV lower for 16 of 81 charges, and ended that much higher for 3. Real films have rarer and deeper sites, and other defects, than a few small cells do, and their density may differ.", "film_alone": {"atoms_in_a_cell": {"Si": 40, "O": 40, "N": 18, "C": 10, "H": 14}, "density_g_per_cm3": 2.35, "r²SCAN_permittivity_at_Γ_as_a_median_of_three_cells": {"static": 4.79, "optical": 2.75}, "gap_at_Γ_eV": {"r²SCAN": 4.75, "r²SCAN+rVV10": 4.66, "PBEsol": 4.15, "HSE06": 5.63, "DD-PBE0": 7.36}}, "definitions": "An energy of solution is that of moving one atom from its own crystal (hcp Ti, relaxed in each semilocal method on a dense mesh), or from the vacuum, to the lowest site found in a cell. Any electrons go to or from the middle of that method's gap. A real contact sets another Fermi level, and each eV higher adds the charge × 1 eV, so a negative energy needn't mean that the metal dissolves. A charge is the whole cell's, and needn't be the guest's oxidation state. Its images are corrected by Kumagai and Oba's scheme. Charges from 0 to +3 were tried. A learned potential relaxed over 100 starts in a cell, in its voids and its bonds, and at each charge r²SCAN relaxed the lowest few and some others. The guest replaces no atom, so a slow reaction with the film could end lower. A charge has values only if r²SCAN leaves no loose electron, hole or spin in the film in at least half of the cells, though the film's own bonds may take up or give a pair of electrons. A level under 0 or over the gap lies in a band. Two of the film's atoms count as bonded up to 0.33 Å over their covalent radii's sum, unless both are Si, Ge, B or P and they share two or more N, O or C neighbours. A bond is listed as broken or made only if their distance also changes by over 0.5 Å, and a metal's contacts with metals, Si or Ge aren't listed.", "stablest_charge_at_mid-gap": {"r²SCAN": "0", "r²SCAN+rVV10": "0", "PBEsol": "0", "HSE06": "+1", "DD-PBE0": "+1"}, "its_mean_energy_of_solution_eV": {"from_its_crystal": {"r²SCAN": 0.46, "r²SCAN+rVV10": 0.38, "PBEsol": 0.94}, "from_the_free_atom": {"r²SCAN": -4.19, "r²SCAN+rVV10": -4.5, "PBEsol": -4.88, "HSE06": -3.74, "DD-PBE0": -3.63}}, "references'_moments_μB": {"the_free_atom": {"r²SCAN": 4.0, "r²SCAN+rVV10": 4.0, "PBEsol": 4.0, "HSE06": 2.0, "DD-PBE0": 2.0}}, "mean_charge_levels_over_the_valence_edge_eV": {"r²SCAN": {"+3/+2": 0.32, "+2/+1": 1.23, "+1/0": 2.12}, "r²SCAN+rVV10": {"+3/+2": 0.32, "+2/+1": 1.26, "+1/0": 2.13}, "PBEsol": {"+3/+2": 0.37, "+2/+1": 0.95, "+1/0": 1.91}, "HSE06": {"+3/+2": 0.96, "+2/+1": 2.0, "+1/0": 2.89}, "DD-PBE0": {"+3/+2": 1.83, "+2/+1": 3.03, "+1/0": 3.92}}, "methods_agree_on": {"the_stablest_charge": false, "the_sign_from_its_crystal": true, "the_sign_from_the_free_atom": true}, "by_charge": {"0": {"mean_from_its_crystal_eV": {"r²SCAN": 0.46, "r²SCAN+rVV10": 0.38, "PBEsol": 0.94}, "mean_from_the_free_atom_eV": {"r²SCAN": -4.19, "r²SCAN+rVV10": -4.5, "PBEsol": -4.88, "HSE06": -3.67, "DD-PBE0": -3.39}, "r²SCAN_lowest_sites": {"cell 1": {"from_its_crystal_eV": 1.07, "film's_bonds_changed": {"broken": {"N–H": 2}, "made": {"H–H": 1}}, "neighbours_Å": "H 2.09, O 2.09, N 2.09, H 2.10, N 2.13, O 2.70", "guest's_Bader_charge_e": 1.52, "cell's_moment_μB": 2.0, "guest's_Hirshfeld_moment_μB": 1.64, "highest_filled_level": {"over_the_film's_valence_edge_eV": 2.65, "share_on_the_guest": 0.78}, "lowest_empty_level": {"over_the_film's_valence_edge_eV": 4.03, "share_on_the_guest": 0.79}, "atoms_within_3.6_Å_of_the_guest_xyz": "H -0.08 -0.04 -2.08; O -2.00 0.51 -0.30; N 0.74 1.94 -0.28; H 0.19 -0.75 -1.95; N 0.38 0.52 2.03; H 1.60 -1.98 0.48; Si 1.18 1.92 1.41; O -1.88 -1.93 -0.18; Si -2.94 -0.76 -0.67; Si -2.56 2.08 -0.19; Si -0.13 3.18 -1.03; H 0.58 -3.37 0.15; Si -0.58 0.20 3.40; O -1.69 2.69 -1.40; C 1.63 -3.06 0.28"}, "cell 2": {"from_its_crystal_eV": 0.68, "film's_bonds_changed": {"broken": {"N–H": 2}}, "neighbours_Å": "H 1.69, H 1.70, N 1.97, N 2.02, O 2.27, O 2.64", "guest's_Bader_charge_e": 1.97, "cell's_moment_μB": 0, "lowest_empty_level": {"over_the_film's_valence_edge_eV": 2.99, "share_on_the_guest": 0.74}, "atoms_within_3.6_Å_of_the_guest_xyz": "H 0.49 0.84 -1.39; H -1.44 0.78 -0.45; N -0.17 -1.69 -1.00; N 1.40 0.78 1.22; O 0.94 -1.70 1.18; O -0.94 1.13 2.20; Si 1.94 -0.67 1.95; Si 0.55 -2.85 0.08; Si 0.55 1.84 2.27; Si -1.09 -1.91 -2.41; H 1.92 1.45 -2.31"}, "cell 3": {"from_its_crystal_eV": -0.36, "film's_bonds_changed": {"broken": {"Si–O": 3, "Si–N": 1}, "made": {"Si–Si": 1, "Si–O": 1}}, "neighbours_Å": "O 1.83, O 1.83, N 1.83, Si 2.68", "guest's_Bader_charge_e": 2.02, "cell's_moment_μB": 0, "highest_filled_level": {"over_the_film's_valence_edge_eV": 0.86, "share_on_the_guest": 0.25}, "lowest_empty_level": {"over_the_film's_valence_edge_eV": 3.17, "share_on_the_guest": 0.68}, "atoms_within_3.6_Å_of_the_guest_xyz": "O -0.36 -1.49 -0.99; O 1.44 0.07 1.12; N 0.68 1.23 -1.18; Si -2.17 1.25 0.97; H -0.74 -0.02 2.67; Si 1.94 2.31 -0.67; Si 0.10 1.32 -2.81; C -1.70 0.50 2.67; Si 3.04 0.41 1.12; H -1.77 -0.35 -2.79; Si -0.13 -2.64 -2.15"}}}, "+1": {"mean_from_its_crystal_eV": {"r²SCAN": 0.71, "r²SCAN+rVV10": 0.58, "PBEsol": 1.11}, "mean_from_the_free_atom_eV": {"r²SCAN": -3.94, "r²SCAN+rVV10": -4.29, "PBEsol": -4.71, "HSE06": -3.74, "DD-PBE0": -3.63}, "r²SCAN_lowest_sites": {"cell 1": {"from_its_crystal_eV": 0.88, "charge_correction_in_that_eV": 0.32, "film's_bonds_changed": {"broken": {"N–H": 1}}, "neighbours_Å": "H 1.69, N 1.97, O 2.16, O 2.17, O 2.25, N 2.60", "guest's_Bader_charge_e": 1.8, "cell's_moment_μB": 1.0, "guest's_Hirshfeld_moment_μB": 0.89, "highest_filled_level": {"over_the_film's_valence_edge_eV": 1.54, "share_on_the_guest": 0.79}, "lowest_empty_level": {"over_the_film's_valence_edge_eV": 2.77, "share_on_the_guest": 0.76}, "atoms_within_3.6_Å_of_the_guest_xyz": "H 0.57 1.39 -0.78; N 0.64 -1.45 -1.16; O 0.28 0.68 2.03; O -2.02 0.31 -0.73; O 1.97 -0.69 0.85; N -1.68 -1.55 1.25; Si 2.15 -1.80 -0.42; H -1.53 -2.37 0.67; Si 1.55 -0.43 2.42; Si -2.82 -0.44 0.55; Si 0.16 -1.33 -2.80; N 0.21 0.33 -3.53; Si -0.77 1.02 3.33"}, "cell 2": {"from_its_crystal_eV": 0.91, "charge_correction_in_that_eV": 0.36, "film's_bonds_changed": {"broken": {"N–H": 1}}, "neighbours_Å": "H 1.73, N 1.96, O 2.17, N 2.28, O 2.32", "guest's_Bader_charge_e": 1.82, "cell's_moment_μB": 1.0, "guest's_Hirshfeld_moment_μB": 0.96, "highest_filled_level": {"over_the_film's_valence_edge_eV": 0.52, "share_on_the_guest": 0.85}, "lowest_empty_level": {"over_the_film's_valence_edge_eV": 1.77, "share_on_the_guest": 0.75}, "atoms_within_3.6_Å_of_the_guest_xyz": "H 0.29 1.25 -1.17; N -0.05 -1.63 -1.09; O 1.12 -1.55 1.02; N 1.74 0.91 1.14; O -0.62 1.01 1.99; Si 0.73 -2.77 -0.06; H 2.45 1.39 0.59; Si 2.19 -0.65 1.85; Si 0.76 1.92 2.19; Si -0.91 -1.88 -2.56; O -2.68 -0.30 2.20"}, "cell 3": {"from_its_crystal_eV": 0.34, "charge_correction_in_that_eV": 0.34, "film's_bonds_changed": {"broken": {"Si–O": 3}, "made": {"Si–O": 1}}, "neighbours_Å": "O 1.82, O 1.84, O 1.91, O 2.36, Si 2.49", "guest's_Bader_charge_e": 2.07, "cell's_moment_μB": 1.0, "guest's_Hirshfeld_moment_μB": 0.34, "highest_filled_level": {"over_the_film's_valence_edge_eV": 0.95, "share_on_the_guest": 0.31}, "lowest_empty_level": {"over_the_film's_valence_edge_eV": 1.94, "share_on_the_guest": 0.62}, "atoms_within_3.6_Å_of_the_guest_xyz": "O -1.74 0.44 -0.31; O 0.05 -1.17 1.43; O 0.35 1.67 -0.85; O 2.07 0.88 0.70; Si -0.37 -1.20 -2.15; Si 1.69 2.25 -0.20; H -1.37 2.57 0.56; Si -2.74 0.67 -1.54; O -2.69 -1.79 0.84; O -1.93 -0.52 -2.73; Si 0.04 -2.45 2.43; H -1.49 2.20 2.28"}}}, "+2": {"mean_from_its_crystal_eV": {"r²SCAN": 1.85, "r²SCAN+rVV10": 1.66, "PBEsol": 2.23}, "mean_from_the_free_atom_eV": {"r²SCAN": -2.79, "r²SCAN+rVV10": -3.22, "PBEsol": -3.59, "HSE06": -2.92, "DD-PBE0": -2.98}, "r²SCAN_lowest_sites": {"cell 1": {"from_its_crystal_eV": 2.1, "charge_correction_in_that_eV": 1.33, "film's_bonds_changed": "none", "neighbours_Å": "O 2.14, O 2.18, O 2.24, O 2.25, O 2.33", "guest's_Bader_charge_e": 1.62, "cell's_moment_μB": 2.0, "guest's_Hirshfeld_moment_μB": 1.76, "highest_filled_level": {"over_the_film's_valence_edge_eV": 0.32, "share_on_the_guest": 0.83}, "lowest_empty_level": {"over_the_film's_valence_edge_eV": 1.89, "share_on_the_guest": 0.85}, "atoms_within_3.6_Å_of_the_guest_xyz": "O -1.23 -0.34 1.72; O 1.79 1.05 -0.66; O -1.85 -1.12 -0.57; O 0.80 -2.10 -0.14; O -0.52 1.93 -1.19; Si 1.01 2.03 -1.80; Si -2.66 -0.87 0.87; O -1.51 2.72 0.93; Si 2.50 -2.07 0.05; Si -0.51 -0.74 3.27; Si -0.26 -3.39 0.19; O -0.66 -1.91 -2.83; Si -1.93 -2.22 -1.88; N 2.83 -1.40 1.58; Si -1.50 3.17 -0.62"}, "cell 2": {"from_its_crystal_eV": 1.91, "charge_correction_in_that_eV": 1.36, "film's_bonds_changed": "none", "neighbours_Å": "O 2.21, O 2.25, N 2.28, O 2.41, N 2.49, O 2.58", "guest's_Bader_charge_e": 1.58, "cell's_moment_μB": 2.0, "guest's_Hirshfeld_moment_μB": 1.75, "highest_filled_level": {"over_the_film's_valence_edge_eV": 0.04, "share_on_the_guest": 0.86}, "lowest_empty_level": {"over_the_film's_valence_edge_eV": 1.95, "share_on_the_guest": 0.81}, "atoms_within_3.6_Å_of_the_guest_xyz": "O -0.27 1.44 -1.66; O 0.89 -1.99 0.57; N -2.13 -0.45 0.67; O -1.23 1.99 0.59; N -1.42 -1.12 -1.72; O 1.18 1.29 1.90; Si -2.22 1.04 1.56; Si -2.74 -0.27 -0.97; Si -1.53 2.32 -1.00; H -1.15 -0.89 -2.67; Si 1.54 -1.81 2.11; O 0.58 -0.99 3.08; N -1.34 0.79 2.97; Si -1.32 -2.84 -1.31; O -1.75 -2.98 0.23; Si -2.49 -2.03 1.32; N 2.90 -0.82 1.76; N -2.99 1.42 -1.24; Si 0.67 1.77 -3.00; Si 1.46 -3.20 -0.52; O 2.12 1.25 -2.59; Si 0.07 1.76 3.12; Si 2.79 0.85 2.08"}, "cell 3": {"from_its_crystal_eV": 1.54, "charge_correction_in_that_eV": 1.27, "film's_bonds_changed": {"broken": {"Si–O": 1}}, "neighbours_Å": "O 1.74, N 2.14, N 2.18, O 2.28, O 2.41, Si 2.59", "guest's_Bader_charge_e": 1.85, "cell's_moment_μB": 0, "highest_filled_level": {"over_the_film's_valence_edge_eV": -0.8, "share_on_the_guest": 0.4}, "lowest_empty_level": {"over_the_film's_valence_edge_eV": 0.95, "share_on_the_guest": 0.77}, "atoms_within_3.6_Å_of_the_guest_xyz": "O -0.79 -1.49 -0.44; N -0.02 0.69 -2.03; N -1.13 1.34 1.29; O 1.29 1.53 1.08; O -0.25 -1.00 2.18; Si 2.18 -1.33 0.39; H 0.77 1.34 -2.07; Si -1.35 0.15 2.58; Si 0.11 2.64 1.51; Si -1.54 1.84 -2.11; O 2.50 -1.92 -1.05; Si 2.61 0.86 1.87; Si -1.07 -3.10 -0.67; Si 1.17 -1.51 2.90; Si -2.63 2.13 0.78; N 1.86 -2.44 1.66; N 3.41 -0.16 0.78; Si 0.13 -0.53 -3.47"}}}, "+3": {"mean_from_its_crystal_eV": {"r²SCAN": 3.9, "r²SCAN+rVV10": 3.67, "PBEsol": 3.94}, "mean_from_the_free_atom_eV": {"r²SCAN": -0.74, "r²SCAN+rVV10": -1.21, "PBEsol": -1.89, "HSE06": -1.06, "DD-PBE0": -1.13}, "r²SCAN_lowest_sites": {"cell 1": {"from_its_crystal_eV": 4.09, "charge_correction_in_that_eV": 2.87, "film's_bonds_changed": {"broken": {"Si–O": 1, "Si–N": 1}, "made": {"Si–N": 1, "Si–O": 1}}, "neighbours_Å": "O 1.76, O 2.13, O 2.22, O 2.26, O 2.29", "guest's_Bader_charge_e": 2.02, "cell's_moment_μB": 1.0, "guest's_Hirshfeld_moment_μB": 0.95, "highest_filled_level": {"over_the_film's_valence_edge_eV": -1.51, "share_on_the_guest": 0.85}, "lowest_empty_level": {"over_the_film's_valence_edge_eV": 0.41, "share_on_the_guest": 0.77}, "atoms_within_3.6_Å_of_the_guest_xyz": "O 0.87 -0.64 1.39; O 0.10 2.07 0.51; O -0.66 -1.83 -1.07; O -2.23 -0.33 0.08; O 1.16 1.29 -1.50; Si 0.28 2.65 -1.06; Si -2.10 -1.98 -0.21; O -1.19 2.47 -1.66; N -1.95 -0.12 2.63; Si 1.39 -1.25 2.87; Si -3.18 0.01 1.46; Si 0.08 2.94 1.95"}, "cell 2": {"from_its_crystal_eV": 4.21, "charge_correction_in_that_eV": 2.87, "film's_bonds_changed": "none", "neighbours_Å": "O 2.08, O 2.12, O 2.17, N 2.29, N 2.31, O 2.41, N 2.58", "guest's_Bader_charge_e": 1.95, "cell's_moment_μB": 1.0, "guest's_Hirshfeld_moment_μB": 0.9, "lowest_empty_level": {"over_the_film's_valence_edge_eV": -0.84, "share_on_the_guest": 0.82}, "atoms_within_3.6_Å_of_the_guest_xyz": "O -1.41 0.91 -1.23; O 0.52 -1.61 1.27; O 1.04 1.74 -0.77; N 1.93 -0.64 -1.04; N 1.82 0.56 1.31; O -2.17 -0.65 0.82; N -1.38 1.73 1.31; Si 1.00 -0.54 2.48; Si 1.67 0.83 -2.07; Si 1.77 2.21 0.66; Si -2.27 1.96 -0.18; Si -2.03 0.35 2.19; O 0.42 0.74 -3.07; Si 3.18 -0.21 0.33; Si -1.15 1.12 -2.90; O 0.97 -3.14 -0.64; C -0.61 -0.13 3.30; Si 1.86 -2.31 -1.70; Si 1.06 -3.19 0.98; O 0.88 3.01 1.69"}, "cell 3": {"from_its_crystal_eV": 3.4, "charge_correction_in_that_eV": 2.69, "film's_bonds_changed": {"broken": {"Si–O": 1}, "made": {"Si–O": 1}}, "neighbours_Å": "O 1.74, N 2.20, O 2.21, N 2.23, O 2.40, O 2.58", "guest's_Bader_charge_e": 1.95, "cell's_moment_μB": 1.0, "guest's_Hirshfeld_moment_μB": 0.9, "highest_filled_level": {"over_the_film's_valence_edge_eV": -1.11, "share_on_the_guest": 0.82}, "lowest_empty_level": {"over_the_film's_valence_edge_eV": 0.65, "share_on_the_guest": 0.75}, "atoms_within_3.6_Å_of_the_guest_xyz": "O -0.98 -1.38 -0.39; N -0.11 0.83 -2.04; O 1.27 1.44 1.10; N -1.18 1.43 1.25; O -0.32 -0.88 2.21; O 1.84 -1.59 -0.87; H 0.70 1.47 -2.07; Si -1.43 0.27 2.56; Si 0.11 2.65 1.50; Si 2.59 -1.93 0.52; Si -1.60 1.97 -2.09; Si 2.59 0.74 1.90; Si -1.23 -2.99 -0.67; N 1.61 -2.37 1.80; Si 1.02 -1.39 3.01; Si 0.03 -0.33 -3.47; N 3.35 -0.41 0.87; Si -2.67 2.25 0.78"}}}}, "doubts": ["Some of these results are doubtful; see the notes after them."], "notes_on_the_results": {"doubts": ["No lower charge than the stablest was tried.", "At charge 0, the cells' sites rank quite differently in PBEsol than in r²SCAN, so the mean there is probably too high, and its levels unsure.", "At charge +2, the cells' sites rank quite differently in PBEsol and DD-PBE0 than in r²SCAN, so the mean there is probably too high, and its levels unsure.", "At charge +3 in cell 1, the film ends 0.07 eV lower in r²SCAN once the guest is taken out again, and that gain isn't counted."]}, "run_times": ["the guest's starting places, by geometry alone, 3 runs: 9 to 11 s each on 4 vCPUs (AMD EPYC 9755).", "relaxations with a learned potential, and not DFT, 24 runs (123 atoms): 5 to 27 s each on one shared H100.", "relaxations at each charge, in r²SCAN at the searches' cutoff, in our DFT code, 3 runs (123 atoms): 191 to 251 s each on one H100.", "single points in r²SCAN, then r²SCAN+rVV10, then PBEsol, with the search for lower states, in our DFT code, 15 runs (122 to 123 atoms): 45 to 275 s each on 8 vCPUs (AMD EPYC, AMD EPYC 9755).", "single points in HSE06, then DD-PBE0, with the search for lower states, in our DFT code, 3 runs (122 atoms): 16 to 19 s each on one H200.", "relaxations at each charge, in r²SCAN at the searches' cutoff, in our DFT code, 2 runs (123 atoms): 419 to 2,050 s each on 4 vCPUs (AMD EPYC 9755).", "single points in HSE06, then DD-PBE0, with the search for lower states, in our DFT code, 12 runs (123 atoms): 28 to 46 s each on one H100.", "relaxations of the film with the guest taken out, in r²SCAN at the searches' cutoff, in our DFT code, 3 runs (122 atoms): 311 to 438 s each on 4 vCPUs (AMD EPYC 9755).", "single points in r²SCAN, with the search for lower states, in our DFT code, 2 runs (122 atoms): 98 to 122 s each on 8 vCPUs (AMD EPYC 9755).", "the free atom in r²SCAN, in our DFT code (1 atoms): 245 s on 8 vCPUs (AMD EPYC).", "the free atom in r²SCAN+rVV10, in our DFT code (1 atoms): 95 s on 8 vCPUs (AMD EPYC).", "the free atom in PBEsol, in our DFT code (1 atoms): 60 s on 8 vCPUs (AMD EPYC).", "the free atom in HSE06, in our DFT code (1 atoms): 80 s on 8 vCPUs (AMD EPYC).", "the free atom in DD-PBE0, in our DFT code (1 atoms): 115 s on 8 vCPUs (AMD EPYC).", "the guest's own crystal, relaxed in r²SCAN, in our DFT code (2 atoms): 14 s on 8 vCPUs (AMD EPYC).", "the guest's own crystal, relaxed in r²SCAN+rVV10, in our DFT code (2 atoms): 18 s on 8 vCPUs (AMD EPYC).", "the guest's own crystal, relaxed in PBEsol, in our DFT code (2 atoms): 10 s on 8 vCPUs (AMD EPYC)."]}